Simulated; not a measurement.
{"formula": "Sn(BF4)I", "space_group": "C2/m", "property": "Bader charges", "method": {"name": "r²SCAN+rVV10, with Bader's analysis of the density", "program": "our DFT code", "known_error": "In our tests on over 100 crystals, our DFT code's and VASP's mean charges of an element differed by 0.01 e in the median, and by about 0.3 e at most, in perchlorates, where our DFT code's match a calculation with all the electrons."}, "notes": ["A Bader charge is not an oxidation state: in a salt it's usually smaller, and in an alloy it also counts how the atoms share the space.", "Our own script averages the atoms' charges, and gives any maximum of the density on a bond between two like atoms of a non-metal or metalloid to those atoms.", "The values leave out spin–orbit coupling.", "The remaining notes are on the crystal's structure and ground state.", "The gap of a halide in r²SCAN+rVV10 is typically 25 to 35% too narrow, by our tests.", "With spin–orbit coupling a gap in r²SCAN+rVV10 is usually too narrow, so it needn't be nearer the real one than the gap without."], "structure": {"cell": {"a": 11.253, "b": 7.019, "c": 7.728, "beta": 114.39}, "sites": [["Sn", "4i", 0.2059, 0, 0.1816], ["B", "4i", 0.3635, 0, 0.7588], ["I", "4i", 0.0368, 0, 0.766], ["F", "4i", 0.2716, 0, 0.5706], ["F", "4i", 0.488, 0, 0.7728], ["F", "8j", 0.1597, 0.338, 0.1467]], "relaxed_in": "r²SCAN+rVV10", "starting_structure": "a calculated one from the Alexandria database"}, "values": {"mean_charges_e": {"Sn": 1.33, "B": 2.52, "I": -0.37, "F": -0.87}, "mean_basin_volumes_Å3": {"Sn": 26.8, "B": 1.0, "I": 44.0, "F": 15.5}}, "ground_state": {"method": "r²SCAN+rVV10", "program": "our DFT code", "energy_above_hull_meV_per_atom": 31, "magnetic_order": "none"}, "notes_on_the_results": {"notes": ["The basins leave out 4% of the cell, where the density is under 0.001 electrons per bohr³."]}, "run_times": {"this_property": ["Our DFT code, r²SCAN+rVV10 single point with Bader charges (14 atoms, 144 k-points): 15 s on 16 vCPUs (Intel Xeon)."]}}